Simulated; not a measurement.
{"formula": "ScCu2Al", "space_group": "Fm-3m", "property": "optical response and colour of a metal", "method": {"name": "r²SCAN", "program": "dft", "known_error": "In our tests on 21 metals, its reflectance near 633 nm missed the measured one by 4 percentage points in the median, but by 19 to 28 in copper, TiN and AuAl₂, and in an earlier test by 38 in VN."}, "notes": ["The spectrum is that of independent particles, without local fields or spin–orbit coupling. The free electrons' damping isn't calculated, but taken as 0.1 eV. The transitions between bands are smeared by 0.1 eV, and their lifetimes, which would smooth peaks and dips, are left out.", "A reflectance is a flat surface's at normal incidence, and the colour is that of its mirror reflection in daylight. They and ε are means over polarisations. The film is free-standing and has that mean ε, and the sunlight is AM1.5G. The sphere is far smaller than the wavelength, and a value for a range is a mean over photon energy. The dip is the lowest clear local minimum from 390 to 750 nm, and its place is only rough.", "r²SCAN puts the filled d bands of Cu too high, so any transitions from them begin too low, in a true metal by some tenths of an eV.", "The lowest plasmon is taken as the first energy at which ε₁ rises through zero with an ε₂ under 2, or under 5 if that zero is sharp. The strongest peak of energy loss can lie far higher. Over 8 eV ε₁ often grazes zero, so the plasmon can be many eV wide, and another zero could have counted. Its energy hasn't been tested against measurement."], "structure": {"cell": {"a": 6.159}, "sites": [["Sc", "4a", 0, 0, 0], ["Cu", "8c", 0.25, 0.25, 0.25], ["Al", "4b", 0.5, 0.5, 0.5]], "relaxed_in": "r²SCAN", "starting_structure": "a calculated one from the Materials Project"}, "values": {"unscreened_plasma_energy_of_free_electrons_eV": 5.14, "lowest_plasmon_eV": 14.61, "interband_onset_eV": null, "reflectance_percent": {"450 nm": 35, "550 nm": 50, "633 nm": 58, "650 nm": 59}, "permittivity_at_633_nm": {"ε1": -5.9, "ε2": 16}, "dip_in_reflectance": {"wavelength_nm": 420, "reflectance_percent": 32}, "interband_ε2": {"0.5 eV": 17, "0.75 eV": 14, "1 eV": 21, "1.25 eV": 29, "1.5 eV": 24, "2 eV": 15, "3 eV": 8.3, "5 eV": 9.9}, "plasmonic_quality_−ε1/ε2_at_633_nm": 0.37, "colour_CIELAB": {"L*": 76, "a*": 5, "b*": 19, "C*": 19}, "sunlight_absorbed_by_an_opaque_piece_percent": 45, "daylight_through_a_10_nm_film_percent": 39, "absorption_of_a_small_sphere_in_water_um2_per_um3": {"400 to 700 nm": 20, "700 to 1350 nm": 5.7}, "mean_interband_ε2_from_800_to_2500_nm": 21}, "ground_state": {"method": "r²SCAN", "program": "dft", "energy_above_hull_meV_per_atom": 0, "magnetic_order": "none"}, "notes_on_the_results": {"notes": ["The mean ε₁ first rises through zero at 0.94 eV, but with an ε₂ of 20 that is too damped to count as a plasmon. The lowest zero that is sharp, or has little loss, is the plasmon at 14.61 eV.", "Up to 8 eV, the mean ε₂ of the transitions between bands has local peaks of 29 at 1.2 eV and 15 at 4.1 eV. It is already over 1 at 0.3 eV, the lowest energy that is looked at, so no onset is given. A clear window, in which it stays under 1 just above the plasmon, is looked for only where the plasmon lies under 5 eV.", "Between 0.5 and 5 eV, a small sphere of it in water absorbs with its most prominent peak at 2.40 eV, where its cross-section for each volume is 29 μm² per μm³ and ε is −1.0 + 8.0i. By 5 eV that cross-section has risen further, to 53. The sphere's plasmon needs ε₁ near −3.5 and a small ε₂."]}, "run_times": {"this_property": ["r²SCAN single point with independent-particle optics (4 atoms, 1,024 k-points, 24 empty bands): 59 s on 4 vCPUs (AMD EPYC)."]}}